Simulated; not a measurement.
{"series": "P on Zr's site in different crystals", "what_changes": "the host, in order of its band gap", "about": "These values are gathered from the members' own records, and the series may have further members that aren't given here. A pair of members is compared in the methods that have both. The methods disagree on it if two put it in opposite orders, each by more than any stated margin, and it's otherwise too close to tell if one is within that margin. Signs are counted likewise. A percentage is null where the mean size is within the margin. Agreement between methods doesn't show that they're right.", "quantities": [{"quantity": "the donor level, at which it stops being positive, in eV below the conduction-band bottom", "methods_and_checks": ["Each member is one guest atom in a supercell at one k-point, corrected for the cell's size, and usually by a larger cell in r²SCAN, which in narrow gaps has four. With VASP its structures were searched for in PBEsol and relaxed in r²SCAN, with rVV10 where that is named. The hybrids HSE06 and DD-RSH-CAM, in our DFT code, start mainly from those and from each other's, and r²SCAN's levels are set against HSE06's band edges, so the three aren't independent. Spin–orbit coupling is left out. Where an element has several sites, members may be on different ones. A value that isn't settled is left out, and the members' own records have further doubts. On 104 measured levels r²SCAN was 14% of the gap off on average, which passed our mark. It missed on 3d metals on a site and in Ge. On 105 measured levels HSE06 was 13% of the gap off on average, which passed our mark. It missed on 3d metals on a site, on interstitials and in Ge. On 98 measured levels DD-RSH-CAM was 16% of the gap off on average, which passed our mark. It missed on 3d metals on a site, on interstitials, in Ge, on single acceptors, on interstitial hydrogen and on 3d metals. The tests of the method as it's run here weren't blind: the calculation, and our rules for which values count, were refined after results on those cases had been seen, though nothing was fitted to them. In earlier blind tests against measurement, all three passed our mark on hydrogen and missed it on single donors, and r²SCAN passed it on 3d metals and missed it on single acceptors. A level in the gap is never negative, so the tally of signs says nothing here."], "members": [{"member": "PbZrO3 (Pbam)", "note": "It is (+1/−1) in r²SCAN and HSE06. It isn't settled in DD-RSH-CAM. The host is probably unstable at 0 K.", "r²SCAN": 0.66, "HSE06": 0.64}, {"member": "ZrO2 (P2_1/c)", "note": "It is (+1/−1) in each method.", "r²SCAN": 1.99, "HSE06": 2.0, "DD-RSH-CAM": 2.29}, {"member": "HfZrO4 (Cmmm)", "note": "It is (+1/−1) in each method.", "r²SCAN": 1.82, "HSE06": 1.76, "DD-RSH-CAM": 2.07}, {"member": "HfZrO4 (P-1)", "note": "It is (+1/−1) in each method. It was also given starting structures that our other runs suggested, which other members may have lacked.", "r²SCAN": 2.28, "HSE06": 2.23, "DD-RSH-CAM": 2.54}, {"member": "ZrO2 (Pca2_1)", "note": "It is (+1/−1) in each method.", "r²SCAN": 2.14, "HSE06": 2.04, "DD-RSH-CAM": 2.22}, {"member": "HfZrO4 (P2_1)", "note": "It is (+1/−1) in each method. It was also given starting structures that our other runs suggested, which other members may have lacked.", "r²SCAN": 2.46, "HSE06": 2.41, "DD-RSH-CAM": 2.63}, {"member": "ZrO2 (P4_2/nmc)", "note": "It is (+1/−1) in each method.", "r²SCAN": 1.16, "HSE06": 1.2, "DD-RSH-CAM": 1.54}, {"member": "ZrSiO4 (I4_1/amd)", "note": "It is (+1/−1) in each method.", "r²SCAN": 3.75, "HSE06": 3.72, "DD-RSH-CAM": 4.28}], "agreement": {"margin": 0.05, "all methods": {"on_each_member's_sign": {"agree": 8, "disagree": 0}, "on_each_pair's_order": {"agree": 27, "disagree": 1}}, "HSE06 against r²SCAN": {"on_each_member's_sign": {"agree": 8, "disagree": 0}, "on_each_pair's_order": {"agree": 27, "disagree": 0, "too_close_to_tell": 1}, "mean_difference": -0.0325, "mean_absolute_difference_as_percent_of_the_mean_size": 2.2, "mean_absolute_difference_in_changes_between_members_as_percent_of_their_mean_size": 4.9}, "DD-RSH-CAM against r²SCAN": {"on_each_member's_sign": {"agree": 7, "disagree": 0}, "on_each_pair's_order": {"agree": 20, "disagree": 1}, "mean_difference": 0.281, "mean_absolute_difference_as_percent_of_the_mean_size": 12.6, "mean_absolute_difference_in_changes_between_members_as_percent_of_their_mean_size": 19.5}}}, {"quantity": "the acceptor level, at which it turns negative, in eV above the valence-band top", "methods_and_checks": ["Each member is one guest atom in a supercell at one k-point, corrected for the cell's size, and usually by a larger cell in r²SCAN, which in narrow gaps has four. With VASP its structures were searched for in PBEsol and relaxed in r²SCAN, with rVV10 where that is named. The hybrids HSE06 and DD-RSH-CAM, in our DFT code, start mainly from those and from each other's, and r²SCAN's levels are set against HSE06's band edges, so the three aren't independent. Spin–orbit coupling is left out. Where an element has several sites, members may be on different ones. A value that isn't settled is left out, and the members' own records have further doubts. On 104 measured levels r²SCAN was 14% of the gap off on average, which passed our mark. It missed on 3d metals on a site and in Ge. On 105 measured levels HSE06 was 13% of the gap off on average, which passed our mark. It missed on 3d metals on a site, on interstitials and in Ge. On 98 measured levels DD-RSH-CAM was 16% of the gap off on average, which passed our mark. It missed on 3d metals on a site, on interstitials, in Ge, on single acceptors, on interstitial hydrogen and on 3d metals. The tests of the method as it's run here weren't blind: the calculation, and our rules for which values count, were refined after results on those cases had been seen, though nothing was fitted to them. In earlier blind tests against measurement, all three passed our mark on hydrogen and missed it on single donors, and r²SCAN passed it on 3d metals and missed it on single acceptors. A level in the gap is never negative, so the tally of signs says nothing here."], "members": [{"member": "PbZrO3 (Pbam)", "note": "It is (+1/−1) in r²SCAN and HSE06. It isn't settled in DD-RSH-CAM. The host is probably unstable at 0 K.", "r²SCAN": 3.19, "HSE06": 3.29}, {"member": "ZrO2 (P2_1/c)", "note": "It is (+1/−1) in each method.", "r²SCAN": 3.22, "HSE06": 3.29, "DD-RSH-CAM": 4.04}, {"member": "HfZrO4 (Cmmm)", "note": "It is (+1/−1) in each method.", "r²SCAN": 3.48, "HSE06": 3.59, "DD-RSH-CAM": 4.45}, {"member": "HfZrO4 (P-1)", "note": "It is (+1/−1) in each method. It was also given starting structures that our other runs suggested, which other members may have lacked.", "r²SCAN": 3.1, "HSE06": 3.22, "DD-RSH-CAM": 3.99}, {"member": "ZrO2 (Pca2_1)", "note": "It is (+1/−1) in each method.", "r²SCAN": 3.36, "HSE06": 3.49, "DD-RSH-CAM": 4.26}, {"member": "HfZrO4 (P2_1)", "note": "It is (+1/−1) in each method. It was also given starting structures that our other runs suggested, which other members may have lacked.", "r²SCAN": 3.25, "HSE06": 3.33, "DD-RSH-CAM": 4.1}, {"member": "ZrO2 (P4_2/nmc)", "note": "It is (+1/−1) in each method.", "r²SCAN": 4.55, "HSE06": 4.5, "DD-RSH-CAM": 5.1}, {"member": "ZrSiO4 (I4_1/amd)", "note": "It is (+1/−1) in each method.", "r²SCAN": 2.7, "HSE06": 2.74, "DD-RSH-CAM": 3.72}], "agreement": {"margin": 0.05, "all methods": {"on_each_member's_sign": {"agree": 8, "disagree": 0}, "on_each_pair's_order": {"agree": 24, "disagree": 0, "too_close_to_tell": 4}}, "HSE06 against r²SCAN": {"on_each_member's_sign": {"agree": 8, "disagree": 0}, "on_each_pair's_order": {"agree": 25, "disagree": 0, "too_close_to_tell": 3}, "mean_difference": 0.075, "mean_absolute_difference_as_percent_of_the_mean_size": 2.6, "mean_absolute_difference_in_changes_between_members_as_percent_of_their_mean_size": 11.7}, "DD-RSH-CAM against r²SCAN": {"on_each_member's_sign": {"agree": 7, "disagree": 0}, "on_each_pair's_order": {"agree": 19, "disagree": 0, "too_close_to_tell": 2}, "mean_difference": 0.857, "mean_absolute_difference_as_percent_of_the_mean_size": 25.4, "mean_absolute_difference_in_changes_between_members_as_percent_of_their_mean_size": 27.3}}}, {"quantity": "formation energy from the elements at 0 K, with the Fermi level in mid-gap, in eV", "methods_and_checks": ["The guest comes from its element at 0 K, and any atom that it replaces returns to its own, so no compound limits their chemical potentials. The Fermi level is in the middle of HSE06's gap, and each method has its own lowest charge there. The elements have r²SCAN's structures and magnetic orders in each method, but for weak moments and moves worth under 0.05 eV, and any change that r²SCAN found in a larger supercell is added in each. Unless it's noted otherwise, the r²SCAN and rev-vdW-DF2 values are VASP's, shifted by our DFT code's difference from it on single points in r²SCAN. The HSE06 value comes from the same code and supercells as its levels, with no dispersion forces. The rev-vdW-DF2 value comes from single points in VASP on r²SCAN's structures and spins, at each charge within 0.5 eV of the lowest in r²SCAN. HSE06's and rev-vdW-DF2's formation energies haven't been checked against measurements."], "members": [{"member": "PbZrO3 (Pbam)", "note": "HSE06's value rests on elemental Zr, and a hybrid is poorly suited to a metal with partly filled d bands. The host is probably unstable at 0 K.", "r²SCAN": 4.71, "HSE06": 4.25, "rev-vdW-DF2": 5.04}, {"member": "ZrO2 (P2_1/c)", "note": "HSE06's value rests on elemental Zr, and a hybrid is poorly suited to a metal with partly filled d bands.", "r²SCAN": 6.32, "HSE06": 6.01, "rev-vdW-DF2": 6.4}, {"member": "HfZrO4 (Cmmm)", "note": "HSE06's value rests on elemental Zr, and a hybrid is poorly suited to a metal with partly filled d bands.", "r²SCAN": 6.6, "HSE06": 6.37, "rev-vdW-DF2": 6.53}, {"member": "HfZrO4 (P-1)", "note": "HSE06's value rests on elemental Zr, and a hybrid is poorly suited to a metal with partly filled d bands. It was also given starting structures that our other runs suggested, which other members may have lacked.", "r²SCAN": 6.64, "HSE06": 6.33, "rev-vdW-DF2": 6.68}, {"member": "ZrO2 (Pca2_1)", "note": "HSE06's value rests on elemental Zr, and a hybrid is poorly suited to a metal with partly filled d bands.", "r²SCAN": 6.4, "HSE06": 5.99, "rev-vdW-DF2": 6.54}, {"member": "HfZrO4 (P2_1)", "note": "HSE06's value rests on elemental Zr, and a hybrid is poorly suited to a metal with partly filled d bands. It was also given starting structures that our other runs suggested, which other members may have lacked.", "r²SCAN": 6.84, "HSE06": 6.53, "rev-vdW-DF2": 6.98}, {"member": "ZrO2 (P4_2/nmc)", "note": "HSE06's value rests on elemental Zr, and a hybrid is poorly suited to a metal with partly filled d bands.", "r²SCAN": 4.78, "HSE06": 4.53, "rev-vdW-DF2": 4.87}, {"member": "ZrSiO4 (I4_1/amd)", "note": "HSE06's value rests on elemental Zr, and a hybrid is poorly suited to a metal with partly filled d bands.", "r²SCAN": 10.24, "HSE06": 9.98, "rev-vdW-DF2": 9.49}], "agreement": {"margin": 0.1, "all methods": {"on_each_member's_sign": {"agree": 8, "disagree": 0}, "on_each_pair's_order": {"agree": 24, "disagree": 1, "too_close_to_tell": 3}}, "HSE06 against r²SCAN": {"on_each_member's_sign": {"agree": 8, "disagree": 0}, "on_each_pair's_order": {"agree": 25, "disagree": 0, "too_close_to_tell": 3}, "mean_difference": -0.317, "mean_absolute_difference_as_percent_of_the_mean_size": 4.8, "mean_absolute_difference_in_changes_between_members_as_percent_of_their_mean_size": 5.1}, "rev-vdW-DF2 against r²SCAN": {"on_each_member's_sign": {"agree": 8, "disagree": 0}, "on_each_pair's_order": {"agree": 24, "disagree": 0, "too_close_to_tell": 4}, "mean_difference": 0.0, "mean_absolute_difference_as_percent_of_the_mean_size": 3.1, "mean_absolute_difference_in_changes_between_members_as_percent_of_their_mean_size": 17.8}}}]}